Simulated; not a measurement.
{"property": "binding energies and charge levels of a defect pair", "host": "zinc-blende GaAs", "formula": "GaAs", "space_group": "F-43m", "defect": "In on a site of Ga next to S on a site of As", "symbol": "In_Ga–S_As", "method": "The defects' values and the gaps are calculated by DFT, and not measured. The main ones are the hybrid HSE06's, with r²SCAN's beside them where those were obtained. The program is the DFT code, a plane-wave PAW code, at 420 eV, with one mean-value k-point in each supercell. In every functional the cell is held at r²SCAN's lattice, and the host's sites and the distances between them are r²SCAN's. At each charge r²SCAN relaxed many starts in the small cell (sites, bonds made or broken, spins and random moves), and the best of those in the main cell. HSE06 then relaxed the best few at the charges that might be stable, with further starts where a carrier might settle on one atom. In the main cell the lowest states' energies add r²SCAN's change from that k-point to a 2×2×2 mesh. Charged cells have Kumagai and Oba's correction (Phys. Rev. B 89, 195205), by our own code, with the static permittivity. Band edges are the perfect crystal's in the same functional, a hybrid's from a coarse mesh plus r²SCAN's change to a fine one, and they aren't shifted to the measured gap. As a check of the size, r²SCAN's lowest structures were relaxed again in the large cell. There is no spin–orbit coupling, dispersion term or vibrational energy. Each run's spin is collinear and fixed. Open shells with no net spin were tried only on dangling bonds in a covalent crystal, or where some moments had turned over by themselves. Holes on separate anions were mostly tried only with parallel spins, so their net spin is undecided.", "known_error": "Against 60 measured levels of pairs, most of them in Si and none a deep one in an oxide, this method's HSE06 missed by 0.09 eV on average and by at most 0.42, so close levels or spins may be in the wrong order, and 14 of the 60 came out metastable or at or beyond a band's edge. Against 18 measured binding energies HSE06 missed by 0.21 eV on average and by at most 0.74, nearly always binding too strongly. Other functionals' values weren't checked against measurements. Levels in wide-gap oxides and nitrides are probably less sure, since they move with the share of exact exchange. The large cell moved about 95% of r²SCAN's levels and bindings by 0.09 eV or less, though it tends to move a layered host's further. Searching 61 defects again, with three times the random moves, found a lower state in HSE06 for 5 of them, by 0.2 to 0.5 eV, and at 7 of 183 stable charges.", "definitions": "The two parts are nearest neighbours of their kinds of site, and an interstitial lies beside its partner or on an atom beside it. A binding energy is the separate parts' energy less the pair's, so it's positive where they attract. At a fixed charge the parts share it in the cheapest way that their counted states allow, which may leave a hole (h⁺) or an electron (e⁻) to the crystal. At a given Fermi level each has its own stable charge, and electrons come and go at that level. A neutral defect is the lowest of its neutral state and its charged ones with their carriers given to the crystal, at the band's edge or self-trapped. Each charge has the lowest sites, shape and spin that were found for it, so a level may join states on unlike sites. Levels are thermodynamic. Stable charges, structures and unlabelled values are HSE06's. A level at or just beyond an edge is of a localised state, and may lie inside the real gap, above all where HSE06's is too narrow. Another functional's values are for the same charges, from its own valence band, and may lie outside its own gap. They're left out where no such state was obtained in it, or its lowest isn't counted. A state isn't counted if a carrier has over 30% of its weight spread on the far half of the atoms, so shallow, hydrogen-like levels are missing, and such a donor or acceptor shows as charged across the gap. Nor is one in which the host breaks down at an extreme charge, by joining its anions with more holes than the parts bring or by further atoms leaving their sites, though most that have a milder charge's shape do count, as do most pairs with v_O at +2. Such states weren't searched in full. A state's energy is its cell's less the perfect cell's, with its electrons exchanged at the valence band's top and no reservoir for its atoms. Its nearest atoms are in Å from its middle. An atom's moment is the spin in its share of the cell, which can be a neighbour's dangling bond's. A small v is a vacancy.", "notes_with_values_in_HSE06_unless_they_name_another_method": [], "band_gap_eV": {"HSE06": 1.35, "r2SCAN": 0.96}, "binding_energies": {"at_fixed_charge": [{"reaction": "In_Ga(0) + S_As(+1) → In_Ga–S_As(+1)", "binding_eV": {"HSE06": 0.14, "r2SCAN": 0.15, "r2SCAN_in_the_large_cell": 0.15}}], "by_fermi_level_in_HSE06": [{"fermi_level": "the valence band's top", "reaction": "In_Ga(0) + S_As(+1) → In_Ga–S_As(+1)", "binding_eV": {"HSE06": 0.14}}, {"fermi_level": "mid-gap", "reaction": "In_Ga(0) + S_As(+1) → In_Ga–S_As(+1)", "binding_eV": {"HSE06": 0.14}}, {"fermi_level": "the conduction band's bottom", "reaction": "In_Ga(0) + S_As(+1) → In_Ga–S_As(+1)", "binding_eV": {"HSE06": 0.14}}], "between_neutral_defects_in_HSE06": {"binding_eV": {"HSE06": 0.14}, "with_their_carriers_in_the_crystal": ["In_Ga–S_As(+1)", "S_As(+1)"]}, "further_apart_in_r2SCAN": {"charge": 1, "about": "Some pairings beyond nearest neighbours, on the nearest pair's kinds of site, each relaxed once at its spin, with no search. A negative energy means that it's bound more strongly.", "pairings": [{"sites_apart_Å": 4.7, "energy_above_the_nearest_pair_eV": {"r2SCAN": 0.17}}]}}, "stable_charges_in_HSE06": [1], "charge_transition_levels": [], "parts_alone": {"In_Ga": {"stable_charges_in_HSE06": [0], "charge_transition_levels": []}, "S_As": {"stable_charges_in_HSE06": [1], "charge_transition_levels": []}}, "states": [{"method": "HSE06, with r²SCAN's change to the finer mesh in its energy", "charge": 1, "stable_for_fermi_levels_eV": [0.0, 1.35], "net_spin_μB": 0, "structure": "One In lies on a 4-fold site of Ga, with 3 As at 2.58 Å and 1 S at 2.62 Å. One S lies on a 4-fold site of As, with 3 Ga at 2.46 Å and 1 In at 2.62 Å. Those two atoms are 2.62 Å apart.", "energy_eV": {"HSE06": 2135.857}, "of_which_Kumagai_Oba_correction_eV": 0.092, "nearest_atoms": ["In -0.76 -0.75 -0.76", "S 0.76 0.75 0.76", "Ga 2.13 -0.75 2.13", "Ga 2.13 2.13 -0.75", "Ga -0.75 2.13 2.13", "As 0.77 -2.22 -2.22", "As -2.22 -2.22 0.77", "As -2.23 0.77 -2.23"]}], "search": {"charges_tried": [-1, 0, 1, 2, 3], "r2SCAN_relaxations_in_the_small_cell": 208, "r2SCAN_relaxations_in_the_main_cell": 11, "HSE06_relaxations": 1}, "host_crystal": {"lattice": "relaxed in r²SCAN", "primitive_cell_Å": ["2.8335 -2.8335 0.0000", "-2.8335 0.0000 -2.8333", "2.8335 2.8335 0.0000"], "atoms_Å": ["Ga 0.0000 0.0000 0.0000", "As 1.4167 -1.4167 -1.4167"], "static_permittivity_in_r2SCAN_xx_yy_zz": [13.6, 13.6, 13.6], "supercells": {"small": {"atoms": 64, "nearest_image_Å": 11.3}, "main": {"atoms": 216, "nearest_image_Å": 17.0, "matrix": [[3, 6, 3], [3, 0, 3], [3, 0, -3]], "k_point": [0.23, -0.23, -0.25]}, "large": {"atoms": 440, "nearest_image_Å": 23.7}}}, "run_times": ["search of many r²SCAN relaxations, four at a time, in the small cell, 8 runs (64 atoms): 1,135 to 2,656 s each on 16 vCPUs (AMD EPYC).", "r²SCAN relaxation, in the main cell: 72 s on 32 vCPUs (AMD EPYC).", "r²SCAN relaxation, in the main cell, 12 runs: 6 to 15 s each on one H100.", "HSE06 band edges, in the primitive cell (2 atoms): 15 s on 32 vCPUs (AMD EPYC).", "r²SCAN band edges, in the primitive cell, 2 runs (2 atoms): 6 to 25 s each on 32 vCPUs (AMD EPYC).", "HSE06 relaxation, in the main cell, 2 runs: 16 to 19 s each on one H100.", "r²SCAN single point, in the main cell on 2×2×2 k-points: 273 s on 32 vCPUs (AMD EPYC).", "r²SCAN single point, in the main cell on 2×2×2 k-points, 5 runs: 11 s each on one H100.", "r²SCAN single point, in the main cell: 5 s on one H100.", "r²SCAN relaxation, in the large cell, 2 runs: 14 to 18 s each on one H100."]}